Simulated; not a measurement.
{"series": "Core levels of the products of the adsorption of AlMe2Cl on the Cl-ended (100) faces of Si and Ge", "what_changes": "the share of Ge", "about": "These values are gathered from the members' own records, and the series may have further members that aren't given here. A pair of members is compared in the methods that have both. The methods disagree on it if two put it in opposite orders, each by more than any stated margin, and it's otherwise too close to tell if one is within that margin. Signs are counted likewise. A percentage is null where the mean size is within the margin. Agreement between methods doesn't show that they're right.", "quantities": [{"quantity": "Al 2p3/2 binding energy from the clean face's vacuum level, in eV", "methods_and_checks": ["Plane-wave PAW DFT in VASP 6.6.1, as the difference of total energies with and without a core hole, corrected on a surface for the hole's periodic images. Each functional takes the same structure, which r²SCAN+rVV10 in our DFT code relaxed, mostly from a learned potential's proposal. Each element's binding energies are tied to one measured line, so the functionals' agreement on their size shows little, and it's their changes between members that test them. The runs have a frozen core, and on our test molecules r²SCAN's 2p shifts of Al, Si, P and S were on average 6 to 7% larger than all-electron PySCF's, by up to 0.6 eV, and some metals' were off by as large a share or more. A small shift whose initial- and final-state parts nearly cancel can be off by a larger one. A member with unlike atoms of an element gives the sort that its note names. Unless the quantity names an element, that atom can be of another element from one member to the next, as the one that binds comes first. Outside metals each face has its own zero, its vacuum level, so a change of binding energy between faces includes that of their potentials, and spectra wouldn't show it as it stands. Members can differ in their site and coverage, and their own records have the known errors."], "members": [{"member": "Si(100)-(2×1), with one Cl on each dimer atom", "note": "2p3/2 of Al in CH3AlCl, bonded to C and Cl, and to Cl of the surface; its sort is unchecked against measurements", "r²SCAN": 80.3, "HSE06": 80.32, "PBEsol": 80.08}, {"member": "Si₀.₅Ge₀.₅(100)-(2×1), with one Cl on each dimer atom", "note": "2p3/2 of Al in CH3AlCl, bonded to C and Cl, and to 2 Cl of the surface; its sort is unchecked against measurements", "r²SCAN": 79.74, "HSE06": 79.73, "PBEsol": 79.5}], "agreement": {"margin": 0.1, "all methods": {"on_each_member's_sign": {"agree": 2, "disagree": 0}, "on_each_pair's_order": {"agree": 1, "disagree": 0}}, "HSE06 against r²SCAN": {"on_each_member's_sign": {"agree": 2, "disagree": 0}, "on_each_pair's_order": {"agree": 1, "disagree": 0}, "mean_difference": 0.005, "mean_absolute_difference_as_percent_of_the_mean_size": 0.0, "mean_absolute_difference_in_changes_between_members_as_percent_of_their_mean_size": 5.4}, "PBEsol against r²SCAN": {"on_each_member's_sign": {"agree": 2, "disagree": 0}, "on_each_pair's_order": {"agree": 1, "disagree": 0}, "mean_difference": -0.23, "mean_absolute_difference_as_percent_of_the_mean_size": 0.3, "mean_absolute_difference_in_changes_between_members_as_percent_of_their_mean_size": 3.6}}}, {"quantity": "shift from free AlMe2Cl's Al bonded to 2 C and Cl, in eV", "methods_and_checks": ["Plane-wave PAW DFT in VASP 6.6.1, as the difference of total energies with and without a core hole, corrected on a surface for the hole's periodic images. Each functional takes the same structure, which r²SCAN+rVV10 in our DFT code relaxed, mostly from a learned potential's proposal. Each element's binding energies are tied to one measured line, so the functionals' agreement on their size shows little, and it's their changes between members that test them. The runs have a frozen core, and on our test molecules r²SCAN's 2p shifts of Al, Si, P and S were on average 6 to 7% larger than all-electron PySCF's, by up to 0.6 eV, and some metals' were off by as large a share or more. A small shift whose initial- and final-state parts nearly cancel can be off by a larger one. A member with unlike atoms of an element gives the sort that its note names. Unless the quantity names an element, that atom can be of another element from one member to the next, as the one that binds comes first. Outside metals each face has its own zero, its vacuum level, so a change of binding energy between faces includes that of their potentials, and spectra wouldn't show it as it stands. Members can differ in their site and coverage, and their own records have the known errors."], "members": [{"member": "Si(100)-(2×1), with one Cl on each dimer atom", "note": "2p3/2 of Al in CH3AlCl, bonded to C and Cl, and to Cl of the surface; counted from free AlMe2Cl's Al bonded to 2 C and Cl; its sort is unchecked against measurements", "r²SCAN": -0.16, "HSE06": -0.12, "PBEsol": -0.29}, {"member": "Si₀.₅Ge₀.₅(100)-(2×1), with one Cl on each dimer atom", "note": "2p3/2 of Al in CH3AlCl, bonded to C and Cl, and to 2 Cl of the surface; counted from free AlMe2Cl's Al bonded to 2 C and Cl; its sort is unchecked against measurements", "r²SCAN": -0.71, "HSE06": -0.71, "PBEsol": -0.86}], "agreement": {"margin": 0.1, "all methods": {"on_each_member's_sign": {"agree": 2, "disagree": 0}, "on_each_pair's_order": {"agree": 1, "disagree": 0}}, "HSE06 against r²SCAN": {"on_each_member's_sign": {"agree": 2, "disagree": 0}, "on_each_pair's_order": {"agree": 1, "disagree": 0}, "mean_difference": 0.02, "mean_absolute_difference_as_percent_of_the_mean_size": 4.6, "mean_absolute_difference_in_changes_between_members_as_percent_of_their_mean_size": 7.3}, "PBEsol against r²SCAN": {"on_each_member's_sign": {"agree": 2, "disagree": 0}, "on_each_pair's_order": {"agree": 1, "disagree": 0}, "mean_difference": -0.14, "mean_absolute_difference_as_percent_of_the_mean_size": 32.2, "mean_absolute_difference_in_changes_between_members_as_percent_of_their_mean_size": 3.6}}}, {"quantity": "C 1s binding energy from the clean face's vacuum level, in eV", "methods_and_checks": ["Plane-wave PAW DFT in VASP 6.6.1, as the difference of total energies with and without a core hole, corrected on a surface for the hole's periodic images. Each functional takes the same structure, which r²SCAN+rVV10 in our DFT code relaxed, mostly from a learned potential's proposal. Each element's binding energies are tied to one measured line, so the functionals' agreement on their size shows little, and it's their changes between members that test them. The runs have a frozen core, and on our test molecules r²SCAN's 2p shifts of Al, Si, P and S were on average 6 to 7% larger than all-electron PySCF's, by up to 0.6 eV, and some metals' were off by as large a share or more. A small shift whose initial- and final-state parts nearly cancel can be off by a larger one. A member with unlike atoms of an element gives the sort that its note names. Unless the quantity names an element, that atom can be of another element from one member to the next, as the one that binds comes first. Outside metals each face has its own zero, its vacuum level, so a change of binding energy between faces includes that of their potentials, and spectra wouldn't show it as it stands. Members can differ in their site and coverage, and their own records have the known errors."], "members": [{"member": "Si(100)-(2×1), with one Cl on each dimer atom", "note": "1s of C in CH3, bonded to 3 H, and to Si of the surface; its sort is unchecked against measurements", "r²SCAN": 289.44, "HSE06": 289.5, "PBEsol": 289.4}, {"member": "Si₀.₅Ge₀.₅(100)-(2×1), with one Cl on each dimer atom", "note": "1s of C in CH3, bonded to 3 H, and to Si of the surface; its sort is unchecked against measurements", "r²SCAN": 288.99, "HSE06": 289.02, "PBEsol": 288.97}], "agreement": {"margin": 0.1, "all methods": {"on_each_member's_sign": {"agree": 2, "disagree": 0}, "on_each_pair's_order": {"agree": 1, "disagree": 0}}, "HSE06 against r²SCAN": {"on_each_member's_sign": {"agree": 2, "disagree": 0}, "on_each_pair's_order": {"agree": 1, "disagree": 0}, "mean_difference": 0.045, "mean_absolute_difference_as_percent_of_the_mean_size": 0.0, "mean_absolute_difference_in_changes_between_members_as_percent_of_their_mean_size": 6.7}, "PBEsol against r²SCAN": {"on_each_member's_sign": {"agree": 2, "disagree": 0}, "on_each_pair's_order": {"agree": 1, "disagree": 0}, "mean_difference": -0.03, "mean_absolute_difference_as_percent_of_the_mean_size": 0.0, "mean_absolute_difference_in_changes_between_members_as_percent_of_their_mean_size": 4.4}}}, {"quantity": "shift from free AlMe2Cl's C bonded to 3 H and Al, in eV", "methods_and_checks": ["Plane-wave PAW DFT in VASP 6.6.1, as the difference of total energies with and without a core hole, corrected on a surface for the hole's periodic images. Each functional takes the same structure, which r²SCAN+rVV10 in our DFT code relaxed, mostly from a learned potential's proposal. Each element's binding energies are tied to one measured line, so the functionals' agreement on their size shows little, and it's their changes between members that test them. The runs have a frozen core, and on our test molecules r²SCAN's 2p shifts of Al, Si, P and S were on average 6 to 7% larger than all-electron PySCF's, by up to 0.6 eV, and some metals' were off by as large a share or more. A small shift whose initial- and final-state parts nearly cancel can be off by a larger one. A member with unlike atoms of an element gives the sort that its note names. Unless the quantity names an element, that atom can be of another element from one member to the next, as the one that binds comes first. Outside metals each face has its own zero, its vacuum level, so a change of binding energy between faces includes that of their potentials, and spectra wouldn't show it as it stands. Members can differ in their site and coverage, and their own records have the known errors."], "members": [{"member": "Si(100)-(2×1), with one Cl on each dimer atom", "note": "1s of C in CH3, bonded to 3 H, and to Si of the surface; counted from free AlMe2Cl's C bonded to 3 H and Al; its sort is unchecked against measurements", "r²SCAN": -0.46, "HSE06": -0.44, "PBEsol": -0.6}, {"member": "Si₀.₅Ge₀.₅(100)-(2×1), with one Cl on each dimer atom", "note": "1s of C in CH3, bonded to 3 H, and to Si of the surface; counted from free AlMe2Cl's C bonded to 3 H and Al; its sort is unchecked against measurements", "r²SCAN": -0.92, "HSE06": -0.92, "PBEsol": -1.03}], "agreement": {"margin": 0.1, "all methods": {"on_each_member's_sign": {"agree": 2, "disagree": 0}, "on_each_pair's_order": {"agree": 1, "disagree": 0}}, "HSE06 against r²SCAN": {"on_each_member's_sign": {"agree": 2, "disagree": 0}, "on_each_pair's_order": {"agree": 1, "disagree": 0}, "mean_difference": 0.01, "mean_absolute_difference_as_percent_of_the_mean_size": 1.4, "mean_absolute_difference_in_changes_between_members_as_percent_of_their_mean_size": 4.3}, "PBEsol against r²SCAN": {"on_each_member's_sign": {"agree": 2, "disagree": 0}, "on_each_pair's_order": {"agree": 1, "disagree": 0}, "mean_difference": -0.125, "mean_absolute_difference_as_percent_of_the_mean_size": 18.1, "mean_absolute_difference_in_changes_between_members_as_percent_of_their_mean_size": 6.5}}}, {"quantity": "Cl 2p3/2 binding energy from the clean face's vacuum level, in eV", "methods_and_checks": ["Plane-wave PAW DFT in VASP 6.6.1, as the difference of total energies with and without a core hole, corrected on a surface for the hole's periodic images. Each functional takes the same structure, which r²SCAN+rVV10 in our DFT code relaxed, mostly from a learned potential's proposal. Each element's binding energies are tied to one measured line, so the functionals' agreement on their size shows little, and it's their changes between members that test them. The runs have a frozen core, and on our test molecules r²SCAN's 2p shifts of Al, Si, P and S were on average 6 to 7% larger than all-electron PySCF's, by up to 0.6 eV, and some metals' were off by as large a share or more. A small shift whose initial- and final-state parts nearly cancel can be off by a larger one. A member with unlike atoms of an element gives the sort that its note names. Unless the quantity names an element, that atom can be of another element from one member to the next, as the one that binds comes first. Outside metals each face has its own zero, its vacuum level, so a change of binding energy between faces includes that of their potentials, and spectra wouldn't show it as it stands. Members can differ in their site and coverage, and their own records have the known errors."], "members": [{"member": "Si(100)-(2×1), with one Cl on each dimer atom", "note": "2p3/2 of Cl in CH3AlCl, bonded to Al; its sort is unchecked against measurements", "r²SCAN": 204.71, "HSE06": 204.72, "PBEsol": 204.68}, {"member": "Si₀.₅Ge₀.₅(100)-(2×1), with one Cl on each dimer atom", "note": "2p3/2 of Cl in CH3AlCl, bonded to Al; its sort is unchecked against measurements", "r²SCAN": 204.22, "HSE06": 204.22, "PBEsol": 204.21}], "agreement": {"margin": 0.1, "all methods": {"on_each_member's_sign": {"agree": 2, "disagree": 0}, "on_each_pair's_order": {"agree": 1, "disagree": 0}}, "HSE06 against r²SCAN": {"on_each_member's_sign": {"agree": 2, "disagree": 0}, "on_each_pair's_order": {"agree": 1, "disagree": 0}, "mean_difference": 0.005, "mean_absolute_difference_as_percent_of_the_mean_size": 0.0, "mean_absolute_difference_in_changes_between_members_as_percent_of_their_mean_size": 2.0}, "PBEsol against r²SCAN": {"on_each_member's_sign": {"agree": 2, "disagree": 0}, "on_each_pair's_order": {"agree": 1, "disagree": 0}, "mean_difference": -0.02, "mean_absolute_difference_as_percent_of_the_mean_size": 0.0, "mean_absolute_difference_in_changes_between_members_as_percent_of_their_mean_size": 4.1}}}, {"quantity": "shift from free AlMe2Cl's Cl bonded to Al, in eV", "methods_and_checks": ["Plane-wave PAW DFT in VASP 6.6.1, as the difference of total energies with and without a core hole, corrected on a surface for the hole's periodic images. Each functional takes the same structure, which r²SCAN+rVV10 in our DFT code relaxed, mostly from a learned potential's proposal. Each element's binding energies are tied to one measured line, so the functionals' agreement on their size shows little, and it's their changes between members that test them. The runs have a frozen core, and on our test molecules r²SCAN's 2p shifts of Al, Si, P and S were on average 6 to 7% larger than all-electron PySCF's, by up to 0.6 eV, and some metals' were off by as large a share or more. A small shift whose initial- and final-state parts nearly cancel can be off by a larger one. A member with unlike atoms of an element gives the sort that its note names. Unless the quantity names an element, that atom can be of another element from one member to the next, as the one that binds comes first. Outside metals each face has its own zero, its vacuum level, so a change of binding energy between faces includes that of their potentials, and spectra wouldn't show it as it stands. Members can differ in their site and coverage, and their own records have the known errors."], "members": [{"member": "Si(100)-(2×1), with one Cl on each dimer atom", "note": "2p3/2 of Cl in CH3AlCl, bonded to Al; counted from free AlMe2Cl's Cl bonded to Al; its sort is unchecked against measurements", "r²SCAN": -0.64, "HSE06": -0.61, "PBEsol": -0.69}, {"member": "Si₀.₅Ge₀.₅(100)-(2×1), with one Cl on each dimer atom", "note": "2p3/2 of Cl in CH3AlCl, bonded to Al; counted from free AlMe2Cl's Cl bonded to Al; its sort is unchecked against measurements", "r²SCAN": -1.13, "HSE06": -1.11, "PBEsol": -1.16}], "agreement": {"margin": 0.1, "all methods": {"on_each_member's_sign": {"agree": 2, "disagree": 0}, "on_each_pair's_order": {"agree": 1, "disagree": 0}}, "HSE06 against r²SCAN": {"on_each_member's_sign": {"agree": 2, "disagree": 0}, "on_each_pair's_order": {"agree": 1, "disagree": 0}, "mean_difference": 0.025, "mean_absolute_difference_as_percent_of_the_mean_size": 2.8, "mean_absolute_difference_in_changes_between_members_as_percent_of_their_mean_size": 2.0}, "PBEsol against r²SCAN": {"on_each_member's_sign": {"agree": 2, "disagree": 0}, "on_each_pair's_order": {"agree": 1, "disagree": 0}, "mean_difference": -0.04, "mean_absolute_difference_as_percent_of_the_mean_size": 4.5, "mean_absolute_difference_in_changes_between_members_as_percent_of_their_mean_size": 4.1}}}, {"quantity": "shift from the substrate's own line, of a surface atom that the species has changed, in eV", "methods_and_checks": ["Plane-wave PAW DFT in VASP 6.6.1, as the difference of total energies with and without a core hole, corrected on a surface for the hole's periodic images. Each functional takes the same structure, which r²SCAN+rVV10 in our DFT code relaxed, mostly from a learned potential's proposal. Each element's binding energies are tied to one measured line, so the functionals' agreement on their size shows little, and it's their changes between members that test them. The runs have a frozen core, and on our test molecules r²SCAN's 2p shifts of Al, Si, P and S were on average 6 to 7% larger than all-electron PySCF's, by up to 0.6 eV, and some metals' were off by as large a share or more. A small shift whose initial- and final-state parts nearly cancel can be off by a larger one. A member with unlike atoms of an element gives the sort that its note names. Unless the quantity names an element, that atom can be of another element from one member to the next, as the one that binds comes first. Outside metals each face has its own zero, its vacuum level, so a change of binding energy between faces includes that of their potentials, and spectra wouldn't show it as it stands. Members can differ in their site and coverage, and their own records have the known errors."], "members": [{"member": "Si(100)-(2×1), with one Cl on each dimer atom", "note": "2p3/2 of surface Si bonded to 3 Si, and to C of the species; its sort is unchecked against measurements", "r²SCAN": 0.22, "HSE06": 0.21, "PBEsol": 0.18}, {"member": "Si₀.₅Ge₀.₅(100)-(2×1), with one Cl on each dimer atom", "note": "2p3/2 of surface Si bonded to Si and 2 Ge, and to C of the species; its sort is unchecked against measurements", "r²SCAN": 0.02, "HSE06": 0.01, "PBEsol": 0.0}], "agreement": {"margin": 0.1, "all methods": {"on_each_member's_sign": {"agree": 1, "disagree": 0, "too_close_to_tell": 1}, "on_each_pair's_order": {"agree": 1, "disagree": 0}}, "HSE06 against r²SCAN": {"on_each_member's_sign": {"agree": 1, "disagree": 0, "too_close_to_tell": 1}, "on_each_pair's_order": {"agree": 1, "disagree": 0}, "mean_difference": -0.01, "mean_absolute_difference_as_percent_of_the_mean_size": 8.3, "mean_absolute_difference_in_changes_between_members_as_percent_of_their_mean_size": 0.0}, "PBEsol against r²SCAN": {"on_each_member's_sign": {"agree": 1, "disagree": 0, "too_close_to_tell": 1}, "on_each_pair's_order": {"agree": 1, "disagree": 0}, "mean_difference": -0.03, "mean_absolute_difference_as_percent_of_the_mean_size": 25.0, "mean_absolute_difference_in_changes_between_members_as_percent_of_their_mean_size": 10.0}}}]}